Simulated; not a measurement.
{"formula": "YAg8Ga4", "space_group": "I4/mmm", "property": "relaxed structure and formation energy", "method": {"name": "r²SCAN", "program": "dft", "known_error": "On alloys and other crystals with few anions or none in our tests, it missed measured formation enthalpies by 0.05 eV per atom and volumes by 1.5% on average. Its competing phases and elements may have used any of our builds. Put on one zero, their energies agreed within 0.13 meV per atom in nine of ten, but about one magnetic run in fifty ended in another state."}, "notes": ["A learned potential took the relaxation's first steps, and DFT finished it. No distortion of lower symmetry was looked for, except any that an order of spins or orbitals brings, so the crystal may be unstable against one.", "The hull is built from a list of measured and predicted phases of these elements, in the same method. Most of those were relaxed by a learned potential and then loosely by DFT, which in a few left the potential's cell as it was.", "In our tests the cohesive energies of 22 transition metals missed by 0.4 eV per atom on average, and a compound carries its elements' errors in proportion.", "The states at the Fermi level are averaged over about 0.1 eV.", "A label such as Ag1 counts that element's sites, in the structure's order.", "The formation energy is relative to hcp Y (ferromagnetic in r²SCAN, unlike the real metal; the moments lower that metal by about 40 meV per Y atom), fcc Ag and α-Ga.", "Our list of phases has no other structure of this formula, so none was compared."], "structure": {"cell": {"a": 9.298, "c": 5.293}, "sites": [["Y", "2a", 0, 0, 0], ["Ag", "8i", 0.3474, 0, 0], ["Ag", "8j", 0.2845, 0.5, 0], ["Ga", "8f", 0.25, 0.25, 0.25]], "relaxed_in": "r²SCAN", "before_relaxation": {"source": "a calculated one from the Alexandria database", "space_group": "I4/mmm", "cell": {"a": 9.404, "c": 5.344}, "sites": [["Y", "2a", 0, 0, 0], ["Ag", "8i", 0.3468, 0, 0], ["Ag", "8j", 0.2851, 0.5, 0], ["Ga", "8f", 0.25, 0.25, 0.25]]}}, "values": {"formation_energy_eV_per_atom": -0.14, "energy_above_hull_meV_per_atom": 49, "cohesive_energy_eV_per_atom": 3.1, "band_gap_eV": 0.0, "states_at_fermi_level_per_eV_per_atom": 0.31, "unenhanced_sommerfeld_coefficient_mJ_per_K2_per_mol_of_atoms": 0.74, "density_g_per_cm3": 8.93, "volume_Å3_per_atom": 17.6, "magnetic_order": "none", "dimensions_of_bonding": 3, "is_polar": false, "nearest_neighbours_Å": {"Ga–Ga": 2.65, "Ag–Ga": 2.69, "Y–Ag": 3.23}, "neighbours": {"Y": "12 Ag (4 at 3.23 and 8 at 3.32 Å) and 8 Ga at 3.54 Å", "Ag1": "4 Ga at 2.82 Å, 9 Ag at 2.84 to 3.32 Å and 1 Y at 3.23 Å", "Ag2": "4 Ga at 2.69 Å, 6 Ag (2 at 2.83, 2 at 2.92 and 2 at 3.00 Å) and 2 Y at 3.32 Å [distorted icosahedron]", "Ga": "2 Ga at 2.65 Å, 8 Ag (4 at 2.69 and 4 at 2.82 Å) and 2 Y at 3.54 Å [icosahedron]"}, "lowest_mixture_of_other_formulas": [{"formula": "YAgGa3", "space_group": "I-4m2", "share_of_atoms": 0.385, "formation_energy_eV_per_atom": -0.479, "structure_is_by_analogy": true}, {"formula": "Ag7Ga2", "space_group": "P-62m", "share_of_atoms": 0.346, "formation_energy_eV_per_atom": -0.014, "structure_is_by_analogy": true}, {"formula": "Ag", "share_of_atoms": 0.269}], "energy_above_that_mixture_meV_per_atom": 49}, "notes_on_the_results": {"notes": ["No lower state came from starting with parallel spins."]}, "run_times": {"relaxation_and_ground_state": ["The learned potential PET-MAD, first guess at the structure, which DFT may not use (13 atoms): 15 s on 4 vCPUs (AMD EPYC).", "r²SCAN single point, 5 runs (13 atoms): from 11 s (160 k-points, light settings) to 25 s (160 k-points, spin-polarised, light settings) on 4 vCPUs (Intel Xeon), summing to 91 s.", "r²SCAN relaxation (13 atoms, 160 k-points, 4 steps): 7 s on 16 vCPUs (AMD EPYC).", "r²SCAN single point with band energies (13 atoms, 180 k-points, bands at 129 k-points): 10 s on 16 vCPUs (AMD EPYC).", "Together these used 12 vCPU-minutes."]}}